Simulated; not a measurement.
{"material": "amorphous Si₄₆Ge₂₉Al₁₃B₁₂ oxide", "family": "silicate glasses and oxynitrides", "design": {"base": "Si", "second": "B", "second_percent": 12, "third": "Ge", "third_percent": 29, "fourth": "Al", "fourth_percent": 13, "nitrogen": 0}, "nominal_atomic_percent": {"Al": 4.52, "B": 4.17, "Ge": 10.09, "O": 65.22, "Si": 16.0}, "method": "The learned potential PET-MAD-S 1.6 cooled 6 melts of about 100 atoms (starting temperature 3900 to 4500 K) at 110 to 120 K/ps, with its pressure corrected to DFT's, to 45% of their starting temperature, and then to 300 K in a few ps. r²SCAN+rVV10 then relaxed each glass's atoms and volume at 0 K. Springs kept the hot anions from pairing. So fast a quench leaves more disorder than a real glass has, and the composition may really crystallise or unmix. VASP then calculated the cells in r²SCAN+rVV10 at one k-point, without spin. A learned potential proposes how the ions follow a strain or a field, and directions in which it slides are pinned. That can leave one cell's modulus a fifth too high. The moduli are Voigt's averages, an upper bound. Neighbours are counted within 1.32 times the cation's usual distance to its three nearest anions, and their means are over the cations. The mean bond length averages each kind of bond's median. The formation energy is from the elements' crystals and molecules, with no correction. The electrons' responses are plain r²SCAN's. The spectrum is of independent electrons on a finer mesh, with the empty bands raised by HSE06's shift. Tauc's line is fitted where α is 30,000 to 100,000 per cm, and no gap is given where it ends well below the cells' lowest transitions. The index is at 633 nm, from ε∞ in a finite field, with that spectrum's dispersion.", "check_against_measurements": {"summary": "Against measurements on dense films and bulk glasses of oxides and oxynitrides, this method's mean error, and its root-mean-square error in a change, were: density 1% low and 5% (45 cases); Young's modulus 18% low and 21% (29 cases); index 1% high and 3% (34 cases); dielectric constant κ 3% low and 37% (76 cases); Tauc gap 13% low and 23% (31 cases, and 1 with no value). Over amorphous materials of all sorts, they were 1% high and 2% for 50 bond lengths, and 1% high and 13% for 53 coordination numbers. No formation energy or thermal conductivity was compared.", "properties": {"density": {"bar": "met", "least_change_taken_as_resolved": "12%"}, "Young's modulus": {"bar": "missed, with an error in a change of 21% (23% among films), against a bar of 11% and 64% for predicting no change", "least_change_taken_as_resolved": "26%"}, "refractive index": {"bar": "missed, with an error in a change of 4.1% among films, against a bar of 3.5% and 19% for predicting no change", "least_change_taken_as_resolved": "7%"}, "dielectric constant κ": {"bar": "missed, with an error in a change of 37% (45% among films), against a bar of 15% and 90% for predicting no change", "least_change_taken_as_resolved": "57%"}, "Tauc gap": {"bar": "missed, with an error in a change of 23%, against a bar of 9% and 39% for predicting no change", "least_change_taken_as_resolved": "26%"}, "mean bond length": {"bar": "missed, with an error in a change of 2.7% among films, against a bar of 2% and 22% for predicting no change", "least_change_taken_as_resolved": "4%"}, "mean coordination number": {"bar": "missed, with an error in a change of 13% (15% among films), against a bar of 10% and 69% for predicting no change", "least_change_taken_as_resolved": "17%"}}}, "density_g_per_cm3": {"mean": 2.759, "standard_error": 0.055, "cells": 6}, "youngs_modulus_gpa": {"mean": 58.384, "standard_error": 5.484, "cells": 5}, "refractive_index": {"mean": 1.535, "standard_error": 0.012, "cells": 4}, "static_dielectric_constant": {"mean": 4.917, "standard_error": 0.132, "cells": 4}, "tauc_gap_ev": {"mean": 5.728, "standard_error": 0.112, "cells": 4}, "mean_coordination": {"mean": 3.904, "standard_error": 0.014, "cells": 6}, "mean_bond_length_angstrom": {"mean": 1.652, "standard_error": 0.002, "cells": 6}, "formation_energy_ev_per_atom": {"mean": -2.551, "standard_error": 0.005, "cells": 6}, "neighbours": {"Al": {"O": {"number": 4.111, "median_distance_angstrom": 1.75}}, "B": {"O": {"number": 3.04, "median_distance_angstrom": 1.369}}, "Ge": {"O": {"number": 4.017, "median_distance_angstrom": 1.745}}, "O": {"Al": {"number": 0.285, "median_distance_angstrom": 1.75}, "B": {"number": 0.195, "median_distance_angstrom": 1.369}, "Ge": {"number": 0.618, "median_distance_angstrom": 1.745}, "Si": {"number": 0.985, "median_distance_angstrom": 1.62}}, "Si": {"O": {"number": 4.0, "median_distance_angstrom": 1.62}}}, "spectrum": {"note": "Near and below the gap it includes the defect states that so fast a quench leaves.", "photon_energy_ev": [4.7, 5.2, 5.7, 6.2, 6.7, 7.2, 7.7, 8.2, 8.7], "epsilon_2": [0.0, 0.001, 0.024, 0.072, 0.235, 0.459, 0.598, 0.783, 0.808]}, "notes_on_the_results": {"remarks": ["Cell 5 gave no elastic constants. They came out unstable, which this method's noise can cause.", "HSE06's highest filled and lowest empty levels at Γ, which may be a defect's, lie 5.31, 5.29, 5.57, 5.29 eV apart in the cells. It puts the six levels on each side of the gap 1.34 eV further apart, on average, than r²SCAN does.", "Tauc's line is fitted to the cells' mean r²SCAN spectrum of independent electrons, raised by that much, where α is 30,000 to 100,000 cm⁻¹. α first reaches 10,000 cm⁻¹ at 6.10 eV and 100,000 cm⁻¹ at 7.25 eV.", "The cells' own indices are 1.553, 1.503, 1.555, 1.528, and those cells' mean density is 2.729 g/cm³."]}, "run_times": ["melt and quench on the learned potential PET-MAD-S 1.6 (with VASP's single points, to correct its pressure), 6 runs (98 to 103 atoms): 5,359 to 7,446 s each on 4 vCPUs (AMD EPYC).", "r²SCAN+rVV10 relaxation in VASP, 6 runs (98 to 103 atoms): 645 to 4,842 s each on 16 vCPUs (AMD EPYC, Intel Xeon).", "r²SCAN response to a field in VASP, 4 runs (98 to 103 atoms): 2,000 to 2,400 s each on 16 vCPUs (AMD EPYC).", "r²SCAN+rVV10 force constants in VASP, 4 runs (98 to 103 atoms): 884 to 1,801 s each on 16 vCPUs (AMD EPYC, Intel Xeon).", "r²SCAN+rVV10 elastic constants in VASP, 5 runs (98 to 103 atoms): 1,724 to 3,140 s each on 16 vCPUs (AMD EPYC).", "HSE06 levels in VASP, 4 runs (98 to 103 atoms): 164 to 216 s each on 16 vCPUs (AMD EPYC, Intel Xeon).", "r²SCAN optical spectrum in VASP, 4 runs (98 to 103 atoms): 489 to 977 s each on 16 vCPUs (AMD EPYC).", "r²SCAN response to a field in VASP (again, by damped steps, as the Born charges had missed their sum rule), 2 runs (98 to 103 atoms): 3,155 to 5,095 s each on 16 vCPUs (AMD EPYC).", "r²SCAN+rVV10 elastic constants in VASP, with no result: 1,540 s on 16 vCPUs (AMD EPYC)."]}